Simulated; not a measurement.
{"formula": "LaMg4Ga2", "space_group": "Cmmm", "property": "plasma frequency and Fermi velocity", "method": {"name": "r²SCAN", "program": "The DFT code and BoltzTraP2 26.3.1", "known_error": "In our tests on 28 metals, its plasma frequencies missed the measured ones by 13% in the median and were mostly too high, most of all in the magnets Fe and FeSn, at 1.7 and 2.6 times the measured."}, "notes": ["BoltzTraP2 interpolated the bands from 240 irreducible k-points. The sums over the Fermi surface are at 300 K, without spin–orbit coupling. The plasma frequency is Drude's, unscreened. All electrons are taken to have one mean free path λ, which isn't calculated. Correlations that make electrons heavier are left out."], "values": {"plasma_frequency_eV": 4.7, "rms_fermi_velocity_1e5_m_per_s": 6.81, "resistivity_times_mean_free_path_1e-16_ohm_m2": 16.5, "lowest_plasma_frequency_eV": 4.55, "highest_plasma_frequency_eV": 4.94, "resistivity_times_mean_free_path_along_best_axis_1e-16_ohm_m2": 15.4, "resistivity_times_mean_free_path_along_worst_axis_1e-16_ohm_m2": 18.0}, "structure": {"cell": {"a": 4.457, "b": 16.194, "c": 4.434}, "sites": [["La", "2a", 0, 0, 0], ["Mg", "4i", 0, 0.3205, 0], ["Mg", "4j", 0, 0.1773, 0.5], ["Ga", "4j", 0, 0.4236, 0.5]], "relaxed_in": "r²SCAN", "starting_structure": "a calculated one from the Alexandria database"}, "ground_state": {"method": "r²SCAN", "program": "dft", "energy_above_hull_meV_per_atom": 6, "magnetic_order": "none"}, "notes_on_the_results": {"notes": ["The plasma frequency is 4.94 eV along b, 4.59 along c and 4.55 along a, with a root mean square of 4.70. On their own k-mesh, these sums have 0.42 states per eV and atom at the Fermi level.", "The resistivity times λ is 15.4 × 10⁻¹⁶ Ω m² along b, 16.3 along c and 18.0 along a, with a harmonic mean of 16.5."]}, "run_times": {"this_property": ["r²SCAN single point with band energies (7 atoms, 280 k-points, bands at 102 k-points): 20 s on 4 vCPUs (AMD EPYC).", "r²SCAN single point with band energies, 2 runs (7 atoms, 280 k-points): 9 s (bands at 320 k-points) and 10 s (bands at 240 k-points) on 16 vCPUs (AMD EPYC).", "BoltzTraP2, band interpolation and Boltzmann transport, 2 runs (7 atoms, 6 bands): 10 s (102 irreducible k-points) and 11 s (240 irreducible k-points) on 4 vCPUs (AMD EPYC).", "Together these used 7.8 vCPU-minutes."]}}